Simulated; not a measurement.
{"title": "Si₂H₆(g) + H* → Si₂H₅* + H₂(g), at a surface Si atom at a step's edge on H-covered Si(001)-2×1 with unrebonded SB steps", "sort": "exchange with a surface group", "process": "epitaxy on Si from the vapour, or its doping, pretreatment or contamination", "equation": "Si₂H₆(g) + H* → Si₂H₅* + H₂(g)", "surface": "H-covered Si(001)-2×1 with unrebonded SB steps: a strip of the top layer, three dimers long, that repeats every eight surface spacings. The steps cross its dimer rows, and each atom of their edges keeps a dangling bond. Each dangling bond bears H. The site is a surface Si atom at a step's edge. In the equation, * marks a group on the surface.", "molecules": ["disilane"], "series": [{"series": "exchange with a surface group, as the face changes (reaction: Si₂H₆(g) + H* → Si₂H₅* + H₂(g); crystal: Si; cover of the other sites: H)", "what_changes": "the face", "here": "(001)-2×1 with unrebonded SB steps, at a surface Si atom at a step's edge"}, {"series": "exchange with a surface group, as the reaction changes (crystal: Si; face: (001)-2×1 with unrebonded SB steps; cover of the other sites: H; at a surface Si atom at a step's edge)", "what_changes": "the reaction", "here": "Si₂H₆(g) + H* → Si₂H₅* + H₂(g)"}], "method": {"slab": "The slab has 7 atomic layers, and was built at the bulk's r²SCAN+rVV10 lattice constants. Its lowest two layers are held, as is the underside's ending of H. The top's reconstruction and cover were chosen, and weren't tested against others. For this record DFT relaxed all but the 128 held atoms of the slab's 304 (Si₂₀₄H₁₀₀), in a periodic cell of 15.37 by 30.75 Å at 90° (4.73 nm²) that is 27.5 Å high.", "dft": "Plane-wave PAW DFT in our DFT code, with a cutoff of 510 eV (around which the plane waves fade out), the single k-point (0.25, 0.25), Gaussian smearing of 0.02 eV and a dipole correction. Each gas is one molecule in a box, at the same cutoff. Structures were converged on r²SCAN+rVV10's own forces, to 0.03 eV/Å unless a doubt says otherwise, by our optimiser, in which a learned potential only chooses the next point. Each energy is then a single point with a search for lower electronic states, magnetic ones included. The values in HSE06-D3(BJ), rev-vdW-DF2, RPBE and ωB97M-V are such single points on r²SCAN+rVV10's structures, and not those methods' own minima or saddles. RPBE has no dispersion term, so can put a state that dispersion binds, as it does a large adsorbed molecule, far too high.", "search": "Paths were searched with the potential PET-MAD (PET-MAD-S 1.6, learned from r²SCAN without spin), with D3(BJ) added. From 2 choices of reacting atoms it relaxed 112 poses with the bonds half made, tried to climb from 16 of them to saddles, and drove the bonds from 10 other starts, and found 11 paths, repeats included. The choices were of these sorts: the two bonds swap partners; the molecule's Si atom gives one of its own H atoms to the leaving group, and takes the surface's. 3 of the lowest paths were then tried in DFT. The record gives one that runs downhill from the gas if there is one, and otherwise the lowest, preferring those without side reactions. Each saddle has a negative curvature in DFT, and was followed down on both sides. A lower path, or another reaction altogether, may exist. Any barrier between the gas and the path's start wasn't searched for in DFT.", "clusters": "A value “on a cluster” is the slab's in ωB97M-V, plus the named method's less ωB97M-V's on H16Si6, which is cut from each structure around the reacting atoms, with H on its 8 cut bonds. A gas is its own cluster. Those runs are our DFT code's, all-electron and scalar-relativistic, with the functionals in x2c-TZVPPall with added diffuse functions, and with no counterpoise correction. CCSD(T) is on restricted Hartree–Fock orbitals, with a frozen core and frozen natural orbitals, in x2c-TZVPPall, and MP2 adds the step to x2c-QZVPPall with diffuse functions, without extrapolating. Whatever the cluster leaves out, such as most of a molecule's binding by dispersion, stays the hybrid's. As a test of the cut, the change from r²SCAN+rVV10 to ωB97M-V in the barrier differs by 0.01 eV between cluster and slab, or 0% of that value.", "zero_point_terms": "They are harmonic, from the vibrations of 14 atoms at and around the reacting bonds, with all the others held. Each is for r²SCAN+rVV10's own states, and needn't suit a method whose value is between others.", "warnings": "The optimiser's points go through the program's interface for dynamics, which can warn of a trajectory's energy whenever the search jumps to an unrelated structure. A real change of electronic state at a given structure shows against its single point, and is then listed as a doubt."}, "known_errors": ["This sort of step hasn't been checked against measurements. Where 17 of our saddles' energies from the gas were set against experiments, mostly for small molecules on silicon and metals, r²SCAN+rVV10 was off by 0.38 eV on average (70% of their mean size), and too low in 16. On the same structures the error was 0.30 eV (55%) in rev-vdW-DF2, 0.28 eV (51%) in RPBE.", "In 94 random steps of this kind, a second search with two to four times the tries found a path more than 0.1 eV lower, or one with no barrier, in 6, where barriers averaged 1.0 eV. Six slower ones hadn't ended, and neither search can find a mechanism that wasn't among its routes.", "On our structures, mostly of non-metals, VASP's single points repeated 133 of r²SCAN+rVV10's barriers to 0.008 eV on average (1% of their mean size), and 159 reaction energies to 0.012 eV (1%). A finer k-mesh moved such values by under 0.01 eV on average (under 1%), and by 0.17 eV at most.", "Energies are electronic ones, extrapolated to no smearing, with no zero-point, thermal or entropy terms and no spin–orbit coupling. They hold for this slab and coverage, and the slab's size wasn't varied for this case."], "reacting_bonds": {"site_and_mechanism": "the molecule's Si atom gives one of its own H atoms to the leaving group, and takes the surface's", "bonds_to_form": ["Si306–Si27", "Si306–H303", "H308–H307"], "bonds_to_break": ["Si306–H307", "Si306–H308", "Si27–H303"]}, "outcome": "One saddle was found on the path.", "values": [{"quantity": "barrier", "definition": "The energy of the saddle less that of the path's start.", "eV": {"r²SCAN+rVV10": 2.11, "CCSD(T) on a cluster": 2.29, "HSE06-D3(BJ)": 2.13, "rev-vdW-DF2": 2.01, "RPBE": 2.04, "ωB97M-V": 2.22}, "agreement": "The slab's 4 methods with dispersion span 0.21 eV, or 10% of r²SCAN+rVV10's value.", "zero_point_term_to_add_eV": {"r²SCAN+rVV10": -0.11}}, {"quantity": "saddle's energy from the gas", "definition": "The energy of the saddle less that of the reactants apart. It's negative where the saddle lies below the gas's level.", "eV": {"r²SCAN+rVV10": 1.8, "CCSD(T) on a cluster": 1.9, "HSE06-D3(BJ)": 1.68, "rev-vdW-DF2": 1.68, "RPBE": 2.27, "ωB97M-V": 1.8}, "agreement": "The slab's 4 methods with dispersion agree on the sign, and span 0.12 eV, or 7% of r²SCAN+rVV10's value. RPBE, without dispersion, has the same sign as r²SCAN+rVV10.", "zero_point_term_to_add_eV": {"r²SCAN+rVV10": -0.08}}, {"quantity": "reverse barrier", "definition": "The energy of the saddle less that of the path's end.", "eV": {"r²SCAN+rVV10": 1.95, "CCSD(T) on a cluster": 2.1, "HSE06-D3(BJ)": 2.06, "rev-vdW-DF2": 1.89, "RPBE": 1.89, "ωB97M-V": 1.97}, "agreement": "The slab's 4 methods with dispersion span 0.17 eV, or 9% of r²SCAN+rVV10's value.", "zero_point_term_to_add_eV": {"r²SCAN+rVV10": -0.02}}, {"quantity": "largest rise", "definition": "Each method's own largest rise from one state to a later one, between the reactants and the products, among the states that it calculated. In r²SCAN+rVV10 it's from the path's start to the saddle.", "eV": {"r²SCAN+rVV10": 2.11, "CCSD(T) on a cluster": 2.29, "HSE06-D3(BJ)": 2.13, "rev-vdW-DF2": 2.01, "RPBE": 2.27, "ωB97M-V": 2.22}, "agreement": "The slab's 4 methods with dispersion span 0.21 eV, or 10% of r²SCAN+rVV10's value.", "zero_point_term_to_add_eV": {"r²SCAN+rVV10": -0.11}}, {"quantity": "adsorption energy", "definition": "The energy of the path's start less that of the reactants apart. It's negative where the gas binds, before it reacts. Only places near the reacting sites were searched.", "eV": {"r²SCAN+rVV10": -0.31, "CCSD(T) on a cluster": -0.39, "HSE06-D3(BJ)": -0.45, "rev-vdW-DF2": -0.32, "RPBE": 0.23, "ωB97M-V": -0.42}, "agreement": "The slab's 4 methods with dispersion agree on the sign, and span 0.14 eV, or 45% of r²SCAN+rVV10's value. RPBE, without dispersion, has the opposite sign to r²SCAN+rVV10.", "zero_point_term_to_add_eV": {"r²SCAN+rVV10": 0.03}}, {"quantity": "reaction energy", "definition": "The energy of the products apart less that of the reactants apart. It's negative where the step releases energy. The surface after was relaxed from this path's end, and may not be in its lowest form.", "eV": {"r²SCAN+rVV10": -0.13, "CCSD(T) on a cluster": -0.18, "HSE06-D3(BJ)": -0.34, "rev-vdW-DF2": -0.17, "RPBE": 0.39, "ωB97M-V": -0.13}, "agreement": "The slab's 4 methods with dispersion agree on the sign, and span 0.21 eV, or 162% of r²SCAN+rVV10's value. RPBE, without dispersion, has the opposite sign to r²SCAN+rVV10.", "zero_point_term_to_add_eV": {"r²SCAN+rVV10": -0.1}}, {"quantity": "reaction energy to the lowest product found", "definition": "The same equation's energy, to the lowest product of a separate search over sites and conformers, which a learned potential proposed and DFT relaxed. No path to that product was calculated. This case's series take this value. In it Si27 is bonded to Si306, Si59, Si3 and Si58; H303 is bonded to Si306; Si306 is bonded to H303, H309, Si305 and Si27.", "eV": {"r²SCAN+rVV10": -0.2, "HSE06-D3(BJ)": -0.4, "rev-vdW-DF2": -0.24, "RPBE": 0.39, "ωB97M-V": -0.2}, "agreement": "The slab's 4 methods with dispersion agree on the sign, and span 0.20 eV, or 100% of r²SCAN+rVV10's value. RPBE, without dispersion, has the opposite sign to r²SCAN+rVV10."}, {"quantity": "reaction energy before anything leaves", "definition": "The energy of the path's end less that of the reactants apart.", "eV": {"r²SCAN+rVV10": -0.15, "CCSD(T) on a cluster": -0.21, "HSE06-D3(BJ)": -0.38, "rev-vdW-DF2": -0.21, "RPBE": 0.38, "ωB97M-V": -0.16}, "agreement": "The slab's 4 methods with dispersion agree on the sign, and span 0.23 eV, or 153% of r²SCAN+rVV10's value. RPBE, without dispersion, has the opposite sign to r²SCAN+rVV10.", "zero_point_term_to_add_eV": {"r²SCAN+rVV10": -0.06}}, {"quantity": "desorption energy of what leaves", "definition": "The energy of the products apart less that of the path's end. It includes the surface's relaxation afterwards, and no barrier to it was searched for.", "eV": {"r²SCAN+rVV10": 0.02, "CCSD(T) on a cluster": 0.03, "HSE06-D3(BJ)": 0.04, "rev-vdW-DF2": 0.04, "RPBE": 0.0, "ωB97M-V": 0.04}, "agreement": "The slab's 4 methods with dispersion agree on the sign, and span 0.02 eV.", "zero_point_term_to_add_eV": {"r²SCAN+rVV10": -0.04}}], "rate_constants": {"about": "log₁₀ of rates in s⁻¹ over one saddle at one site, by harmonic transition-state theory. Each takes its method's energies, and r²SCAN+rVV10's quantum vibrations of the atoms that the zero-point terms cover, with those under 50 cm⁻¹ raised to that. The spread is that of the methods with dispersion. It isn't the whole error, since tunnelling, other paths, anharmonic motion and the other atoms' entropy are left out. None is given where a barrier is too low for the theory, or from a molecule that the method binds by under 3kT. They haven't been checked against measurements, and aren't rates of growth or etching.", "tables": [{"of": "From the gas over the saddle. It's for a free site and an ideal gas at 1 Torr, and holds while adsorbed molecules mostly desorb again. None is given where they would mostly fill the site.", "rates": [{"celsius": 400, "log10_per_second": {"r²SCAN+rVV10": -9.8, "CCSD(T) on a cluster": -10.5, "HSE06-D3(BJ)": -8.9, "rev-vdW-DF2": -8.9, "RPBE": -13.3, "ωB97M-V": -9.8}, "spread_in_decades": 1.6}, {"celsius": 600, "log10_per_second": {"r²SCAN+rVV10": -6.5, "CCSD(T) on a cluster": -7.1, "HSE06-D3(BJ)": -5.9, "rev-vdW-DF2": -5.9, "RPBE": -9.3, "ωB97M-V": -6.6}, "spread_in_decades": 1.2}, {"celsius": 800, "log10_per_second": {"r²SCAN+rVV10": -4.5, "CCSD(T) on a cluster": -4.9, "HSE06-D3(BJ)": -3.9, "rev-vdW-DF2": -3.9, "RPBE": -6.7, "ωB97M-V": -4.5}, "spread_in_decades": 1.0}, {"celsius": 1000, "log10_per_second": {"r²SCAN+rVV10": -3.0, "CCSD(T) on a cluster": -3.4, "HSE06-D3(BJ)": -2.6, "rev-vdW-DF2": -2.6, "RPBE": -4.9, "ωB97M-V": -3.1}, "spread_in_decades": 0.8}]}, {"of": "From the path's start over the saddle. The molecule can desorb instead, so this doesn't rank gases by how readily they react.", "rates": [{"celsius": 400, "log10_per_second": {"r²SCAN+rVV10": -1.6, "CCSD(T) on a cluster": -3.0, "HSE06-D3(BJ)": -1.8, "rev-vdW-DF2": -0.9, "RPBE": null, "ωB97M-V": -2.5}, "spread_in_decades": 2.1}, {"celsius": 600, "log10_per_second": {"r²SCAN+rVV10": 1.9, "CCSD(T) on a cluster": 0.8, "HSE06-D3(BJ)": 1.7, "rev-vdW-DF2": 2.5, "RPBE": null, "ωB97M-V": 1.2}, "spread_in_decades": 1.7}, {"celsius": 800, "log10_per_second": {"r²SCAN+rVV10": 4.1, "CCSD(T) on a cluster": 3.2, "HSE06-D3(BJ)": 4.0, "rev-vdW-DF2": 4.6, "RPBE": null, "ωB97M-V": 3.5}, "spread_in_decades": 1.4}, {"celsius": 1000, "log10_per_second": {"r²SCAN+rVV10": null, "CCSD(T) on a cluster": 4.9, "HSE06-D3(BJ)": 5.5, "rev-vdW-DF2": null, "RPBE": null, "ωB97M-V": 5.2}}]}]}, "states": {"about": "All of these are r²SCAN+rVV10's, unless a key names another method. An atom's number is its place in the cell, and a bonded neighbour is any atom within about 1.3 times the sum of the covalent radii, which at a saddle can be a mere contact. Energies count from the surface before the step, with any arriving gas far away. An imaginary wavenumber is from DFT's curvature along a direction that the optimiser's model gave, so its size is a lower limit. Stiff vibrations are the harmonic ones above 1300 cm⁻¹, of the atoms around the reacting bonds alone. Bader's charges are left out where their basins were doubtful, and on a slab with covalent bonds between like atoms, where their signs can mislead. Löwdin's are on another scale, and are too positive by the electrons that their orbitals miss, as their mean shows. A slab's gap and edges are those of the whole thin slab at its k-points, surface states and underside included, so they aren't the material's own. Those points omit Γ, so they can overstate even the slab's gap, and serve only to compare states. Where a molecule has no bound empty level, its LUMO is a state of its box. The dipole is the whole cell's, and is positive where its positive end is on top.", "in_order": [{"state": "the surface before the step", "is": "a minimum", "lengths_Å": {"Si27–H303": 1.5}, "stiff_vibrations_per_cm": [2137, 2161], "bonded_neighbours_Å": {"Si27": "H303 1.50, Si59 2.34, Si3 2.36, Si58 2.36", "H303": "Si27 1.50"}, "loewdin_charges_e": {"Si27": 0.14, "H303": -0.05, "mean of all atoms": 0.04}, "gap_eV": {"r²SCAN+rVV10": 1.98, "HSE06-D3(BJ)": 2.43}, "band_edges_from_the_vacuum_eV": {"r²SCAN+rVV10": {"highest_filled": -5.4, "lowest_empty": -3.42}, "HSE06-D3(BJ)": {"highest_filled": -5.65, "lowest_empty": -3.22}}, "dipole_e_Å": 0.44}, {"state": "the arriving gas", "is": "a molecule of Si₂H₆", "lengths_Å": {"H308–H307": 2.41, "Si306–H307": 1.48, "Si306–H308": 1.48}, "stiff_vibrations_per_cm": [2209, 2214, 2215, 2216, 2224, 2225], "bonded_neighbours_Å": {"Si306": "H309 1.48, H308 1.48, H307 1.48, Si305 2.34", "H307": "Si306 1.48", "H308": "Si306 1.48"}, "loewdin_charges_e": {"Si306": 0.4, "H307": -0.07, "H308": -0.07, "mean of all atoms": 0.05}, "homo_lumo_gap_eV": {"r²SCAN+rVV10": 7.19, "HSE06-D3(BJ)": 7.45}}, {"state": "the path's start", "is": "a minimum", "energy_eV": -0.31, "lengths_Å": {"Si306–Si27": 3.89, "Si306–H303": 2.99, "H308–H307": 2.41, "Si306–H307": 1.49, "Si306–H308": 1.49, "Si27–H303": 1.5}, "stiff_vibrations_per_cm": [2140, 2156, 2197, 2203, 2205, 2214, 2215, 2221], "bonded_neighbours_Å": {"Si27": "H303 1.50, Si59 2.34, Si3 2.36, Si58 2.36", "H303": "Si27 1.50", "Si306": "H309 1.48, H307 1.49, H308 1.49, Si305 2.34", "H307": "Si306 1.49", "H308": "Si306 1.49"}, "loewdin_charges_e": {"Si27": 0.13, "H303": -0.07, "Si306": 0.38, "H307": -0.06, "H308": -0.09, "mean of all atoms": 0.04}, "gap_eV": {"r²SCAN+rVV10": 1.97, "HSE06-D3(BJ)": 2.43}, "dipole_e_Å": 0.45}, {"state": "the saddle", "is": "a saddle", "energy_eV": 1.8, "lengths_Å": {"Si306–Si27": 3.61, "Si306–H303": 2.75, "H308–H307": 1.1, "Si306–H307": 1.64, "Si306–H308": 1.55, "Si27–H303": 1.5}, "angles_deg": {"H307–Si306–Si27": 156, "H308–Si306–Si27": 162, "H303–Si27–Si306": 45, "H307–Si306–H303": 135, "H308–Si306–H303": 175, "Si27–H303–Si306": 113, "Si306–H307–H308": 66, "Si306–H308–H307": 74}, "imaginary_wavenumber_per_cm": 881, "stiff_vibrations_per_cm": [1723, 2022, 2113, 2160, 2164, 2175, 2206, 2215], "bonded_neighbours_Å": {"Si27": "H303 1.50, Si59 2.34, Si3 2.36, Si58 2.36", "H303": "Si27 1.50", "Si306": "H309 1.49, H308 1.55, H307 1.64, Si305 2.34", "H307": "Si306 1.64", "H308": "Si306 1.55"}, "loewdin_charges_e": {"Si27": 0.13, "H303": -0.07, "Si306": 0.02, "H307": 0.12, "H308": 0.08, "mean of all atoms": 0.04}, "gap_eV": {"r²SCAN+rVV10": 1.97, "HSE06-D3(BJ)": 2.43}, "dipole_e_Å": 0.52}, {"state": "the path's end", "is": "a minimum", "energy_eV": -0.15, "lengths_Å": {"Si306–Si27": 2.35, "Si306–H303": 1.49, "H308–H307": 0.74, "Si306–H307": 4.33, "Si306–H308": 4.18, "Si27–H303": 3.19}, "stiff_vibrations_per_cm": [2162, 2177, 2192, 2200, 2215, 2222, 4410], "bonded_neighbours_Å": {"Si27": "Si3 2.35, Si306 2.35, Si59 2.35, Si58 2.37", "H303": "Si306 1.49", "Si306": "H309 1.49, H303 1.49, Si305 2.34, Si27 2.35", "H307": "H308 0.74", "H308": "H307 0.74"}, "loewdin_charges_e": {"Si27": 0.0, "H303": -0.06, "Si306": 0.24, "H307": 0.04, "H308": 0.03, "mean of all atoms": 0.04}, "gap_eV": {"r²SCAN+rVV10": 1.97, "HSE06-D3(BJ)": 2.43}, "dipole_e_Å": 0.42}, {"state": "the surface after the step", "is": "a minimum", "lengths_Å": {"Si306–Si27": 2.35, "Si306–H303": 1.49, "Si27–H303": 3.21}, "stiff_vibrations_per_cm": [2166, 2177, 2193, 2202, 2214, 2224], "bonded_neighbours_Å": {"Si27": "Si306 2.35, Si3 2.35, Si59 2.36, Si58 2.37", "H303": "Si306 1.49", "Si306": "H303 1.49, H309 1.49, Si305 2.34, Si27 2.35"}, "loewdin_charges_e": {"Si27": 0.0, "H303": -0.06, "Si306": 0.24, "mean of all atoms": 0.04}, "gap_eV": {"r²SCAN+rVV10": 1.97, "HSE06-D3(BJ)": 2.43}, "band_edges_from_the_vacuum_eV": {"r²SCAN+rVV10": {"highest_filled": -5.4, "lowest_empty": -3.43}, "HSE06-D3(BJ)": {"highest_filled": -5.66, "lowest_empty": -3.23}}, "dipole_e_Å": 0.42}, {"state": "the leaving gas", "is": "a molecule of H₂", "lengths_Å": {"H308–H307": 0.74}, "stiff_vibrations_per_cm": [4432], "bonded_neighbours_Å": {"H307": "H308 0.74", "H308": "H307 0.74"}, "loewdin_charges_e": {"H307": 0.04, "H308": 0.04, "mean of all atoms": 0.04}, "homo_lumo_gap_eV": {"r²SCAN+rVV10": 10.91, "HSE06-D3(BJ)": 11.49}}]}, "structures": {"about": "Positions in Å of the reacting groups and the atoms that hold them, with the vacuum along +z. The slab is periodic in its plane, so two bonded atoms may be printed a cell apart. The minima and saddles are r²SCAN+rVV10's.", "the path's start": "Si3 8.41 15.38 14.99; Si27 7.76 13.48 13.75; Si58 5.76 13.48 12.50; Si59 9.61 13.39 12.32; H303 7.79 12.24 14.59; Si305 8.35 12.51 17.87; Si306 6.16 12.29 17.09; H307 5.23 12.19 18.24; H308 5.77 13.48 16.28; H309 6.00 11.08 16.25; H310 9.32 12.70 16.76; H311 8.45 13.67 18.79; H312 8.74 11.28 18.62", "the saddle": "Si3 8.41 15.37 15.00; Si27 7.76 13.48 13.74; Si58 5.76 13.48 12.49; Si59 9.62 13.39 12.32; H303 7.81 12.22 14.55; Si305 8.43 12.11 17.59; Si306 6.24 12.34 16.80; H307 6.13 11.48 18.20; H308 5.40 12.29 18.11; H309 5.82 11.05 16.17; H310 9.33 12.93 16.73; H311 8.50 12.66 18.97; H312 8.96 10.73 17.59", "the path's end": "Si3 8.41 15.49 14.96; Si27 7.74 13.55 13.82; Si58 5.77 13.50 12.51; Si59 9.59 13.37 12.38; H303 8.83 11.16 15.63; Si305 7.37 12.97 17.70; Si306 7.60 12.00 15.58; H307 3.85 11.24 17.62; H308 3.78 11.90 17.28; H309 6.42 11.12 15.37; H310 8.61 13.67 18.10; H311 6.23 13.92 17.76; H312 7.12 11.87 18.68"}, "run_times": ["relaxations with the learned potential PET-MAD and D3(BJ) (304 atoms): 45 s on 8 vCPUs (AMD EPYC).", "search for the step's paths with the learned potential PET-MAD and D3(BJ) (312 atoms): 10,597 s on 16 vCPUs (AMD EPYC).", "r²SCAN+rVV10 relaxation in our DFT code, with the learned potential PET-MAD choosing the steps, 8 runs (304 to 312 atoms): 141 to 341 s each on 16 vCPUs (AMD EPYC).", "a run of our DFT code that needed more memory, 15 runs (304 to 312 atoms): 141 to 872 s each on 16 vCPUs (AMD EPYC, AMD EPYC 9755, Intel Xeon).", "r²SCAN+rVV10 single point in our DFT code, with a search for lower electronic states, 11 runs (304 to 312 atoms): 174 to 334 s each on 32 vCPUs (AMD EPYC, Intel Xeon).", "r²SCAN+rVV10 relaxation of a molecule in our DFT code, with the learned potential PET-MAD choosing the steps, 2 runs (2 to 8 atoms): 16 to 19 s each on 8 vCPUs (AMD EPYC, Intel Xeon).", "r²SCAN+rVV10 single point of a molecule in our DFT code, with a search for lower electronic states, 2 runs (2 to 8 atoms): 25 to 28 s each on 8 vCPUs (AMD EPYC).", "r²SCAN+rVV10 search for saddles and their ends in our DFT code, with the learned potential PET-MAD choosing the steps (312 atoms): 4,607 s on 16 vCPUs (AMD EPYC).", "search for the lowest product with the learned potential PET-MAD and D3(BJ) (312 atoms): 620 s on 16 vCPUs (Intel Xeon).", "rev-vdW-DF2 single point in our DFT code, with a search for lower electronic states, 2 runs (304 to 310 atoms): 209 to 216 s each on 32 vCPUs (Intel Xeon).", "RPBE single point in our DFT code, with a search for lower electronic states, 2 runs (304 to 310 atoms): 386 to 614 s each on 16 vCPUs (AMD EPYC, AMD EPYC 9755).", "HSE06-D3(BJ) single point in our DFT code, with a search for lower electronic states, 2 runs (304 to 310 atoms): 48 to 55 s each on one H100.", "ωB97M-V single point in our DFT code, with a search for lower electronic states (310 atoms): 295 s on one H100.", "rev-vdW-DF2 single point of a molecule in our DFT code, with a search for lower electronic states, 2 runs (2 to 8 atoms): 11 to 17 s each on 8 vCPUs (AMD EPYC, Intel Xeon).", "RPBE single point of a molecule in our DFT code, with a search for lower electronic states, 2 runs (2 to 8 atoms): 6 to 10 s each on 8 vCPUs (AMD EPYC).", "HSE06-D3(BJ) single point of a molecule in our DFT code, with a search for lower electronic states, 2 runs (2 to 8 atoms): 13 to 17 s each on 8 vCPUs (AMD EPYC, Intel Xeon).", "ωB97M-V single point of a molecule in our DFT code, with a search for lower electronic states, 2 runs (2 to 8 atoms): 47 to 54 s each on 8 vCPUs (AMD EPYC).", "ωB97M-V single point in our DFT code, with a search for lower electronic states (304 atoms): 264 s on one H200.", "rev-vdW-DF2 single points on 4 structures in our DFT code, with a search for lower electronic states (312 atoms): 873 s on 32 vCPUs (Intel Xeon).", "RPBE single points on 4 structures in our DFT code, with a search for lower electronic states (312 atoms): 1,010 s on 32 vCPUs (Intel Xeon).", "HSE06-D3(BJ) single points on 4 structures in our DFT code, with a search for lower electronic states (312 atoms): 202 s on one H200.", "ωB97M-V single points on 4 structures in our DFT code, with a search for lower electronic states (312 atoms): 1,179 s on one H200.", "r²SCAN+rVV10 force constants by finite differences in our DFT code, 5 runs (304 to 312 atoms): 2,903 to 5,098 s each on 16 vCPUs (AMD EPYC, Intel Xeon).", "r²SCAN+rVV10 force constants by finite differences in our DFT code, 2 runs (2 to 8 atoms): 42 to 80 s each on 8 vCPUs (AMD EPYC, Intel Xeon).", "single points of a molecule or a capped cluster in HSE06-D3(BJ), ωB97M-V, r²SCAN+rVV10, in a triple-zeta basis, in our DFT code, 7 runs (2 to 22 atoms): 5 to 17 s each on 8 vCPUs (AMD EPYC).", "CCSD(T) of a molecule or a capped cluster in a triple-zeta basis, with MP2 in a quadruple-zeta one, in our DFT code, 3 runs (2 to 14 atoms): 5 to 83 s each on 8 vCPUs (AMD EPYC, Intel Xeon).", "CCSD(T) of a molecule or a capped cluster in a triple-zeta basis, with MP2 in a quadruple-zeta one, in our DFT code, 4 runs (20 to 22 atoms): 89 to 157 s each on 16 vCPUs (AMD EPYC)."]}